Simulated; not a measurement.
{"property": "core-level binding energies and their shifts (XPS)", "surface": "bare Rh(111)", "species": "HNEtMe (ethylmethylamine), adsorbed whole. Its N is bonded to 1 Rh of the surface.", "structure_from": "r²SCAN+rVV10 in our DFT code relaxed it, after a search with a learned potential. It's the lowest structure found in which the adsorbate stays whole, and its reactions, which may lead lower, weren't searched for. In that functional it lies at -1.65 eV from the clean slab and the free adsorbate.", "series": ["Core levels after adsorption of the secondary amines on bare Rh(111), changing the alkyl groups", "Core levels after adsorption of HNEtMe on the close-packed faces of bare metals, changing the metal"], "slab": "The slab was cut from the bulk crystal, with 4 atomic layers. The lowest 2 are held at the bulk's places. Here its cell has 64 Rh, 3 C, N and 9 H in all, on 0.99 nm², which makes 1.01 of the added species per nm².", "definition": "A binding energy is the energy that takes one electron out of that atom's core shell, with the other electrons relaxed and the nuclei held, as in the main line of an X-ray photoelectron spectrum (XPS). It counts from the Fermi level. For a shift from a gas, the clean face's work function is added. A shift is this line less the other, so that a positive one is a higher binding energy. Its initial-state part is the change in the depth of the shell's Kohn–Sham level without a hole, and its final-state part is the rest, which is negative where the hole is better screened. Satellites, multiplets and vibrations are left out.", "method": "Plane-wave PAW DFT in VASP 6.6.1, in r²SCAN, RPBE and PBEsol, all on that one structure, with a cutoff of 450 eV, real-space projectors, Gaussian smearing of 0.15 eV, a Γ-centred 3×3 mesh, and the Coulomb kernel cut off across the vacuum. The PAW files are Rh, C, N_GW and H. Each energy is the difference of two self-consistent total energies, with and without the hole (ΔSCF). The hole is spherical and has no spin, and the rest of the core is frozen. The runs have no spin. The electron goes to the Fermi level. Our own classical correction, for a charge and its mirror image with the calculated dipole, takes out the repulsion of the hole's periodic images. Charges are Bader's, from critic2, and count the hole's own. They're only a rough guide to a shift, since a hole makes its atom's basin swell, and the border between two atoms of one element moves easily. So a species' gain of Bader electrons overstates what the hole draws from the slab, most of all where its atom is bonded to the surface. A bond here is a distance within about 0.4 Å of the sum of two covalent radii.", "scale": "The calculation gives only differences, so each functional is made to match one measured line of each element, which no shift depends on: N 1s at 405.52 eV in NH3 gas (as given by Jana and Herbert, 2023); C 1s at 290.84 eV in CH4 gas (as given by Wang and Chong, 2025); Rh 3d5/2 at 307.2 eV from the Fermi level in rhodium (as given by the X-Ray Data Booklet).", "known_errors": "Our lab check was on faces of metals, clean and with atoms or small molecules. r²SCAN missed 19 measured shifts of the substrate's own top atoms by 0.07 eV on average, or 20% of their mean size (RPBE by 0.06 eV and PBEsol by 0.06 eV), and by 0.1 at most, and had the right sign in 15 of the 15 of 0.2 eV or more. It missed 34 binding energies by 0.20 eV on average, or 0.05% (RPBE by 0.26 eV and PBEsol by 0.27 eV), and by 0.7 at most. In a change of those from one species or surface to another it missed by 0.29 eV, or 23% of the changes' mean size. That met our own marks. It had no case like this one, with such a species on this sort of substrate, so these values' errors may be larger. On the molecules by which we chose the PAW files, r²SCAN's shifts differed on average from those of all-electron PySCF, whose whole core relaxes, by 0.04 eV for N (1%; 8 molecules; 0.02 eV in the final-state part alone) and 0.05 eV for C (1%; 10 molecules; 0.03 eV in the final-state part alone). No all-electron calculation has tested the frozen core of Rh. In tests on Al, Cu or Ru, a line moved by 0.02 eV on average and 0.07 at most with the holes twice as far apart, at the same coverage (6 holes, in PBEsol); by 0.01 eV on average and 0.02 at most with a finer k-mesh (6 holes, in PBEsol); by 0.04 eV on average and 0.14 at most with a cutoff of 600 eV and exact projectors (6 holes, in r²SCAN). At the top of a tall species the holes' distance moved one by 0.11 eV. No thicker slab of a metal was tested. No shift of a surface species from a free molecule was checked against measurements, and such a one also has the error of the face's vacuum level. The lines are for this coverage, and include the field of the species in the other cells. In three PBEsol tests outside metals, a quarter of the coverage moved a line by 0.14 to 0.37 eV, or 14 to 27% of the species' change to the vacuum level. A line also depends on its structure: bonds 0.02 Å shorter moved one molecule's Hf 4f by 0.22 eV.", "substrate": {"about": "Its own lines are of a hole in a supercell of 64 atoms of the bulk crystal, at the slab's calculated lattice. The scales' crystals have lattices of their own, so even a pure metal's line can differ a little from the one that sets its scale.", "binding_energy_eV": {"Rh 3d5/2": {"r²SCAN": 307.22, "RPBE": 307.22, "PBEsol": 307.22}}, "clean_face's_work_function_eV": {"r²SCAN": 5.14, "RPBE": 4.97, "PBEsol": 5.29}, "work_function_with_the_species_in_r²SCAN_eV": 3.92}, "lines": [{"line": "N 1s", "atom": "N1", "which_is": "N in HNEtMe, bonded to H and 2 C, and to Rh of the surface", "atoms_like_it_with_itself": 1, "bond_lengths_ang": {"H": [1.02], "C": [1.47, 1.49], "surface Rh": [2.16]}, "height_over_the_clean_face's_outermost_heavy_atom_ang": 2.3, "binding_energy_eV": {"r²SCAN": 399.74, "RPBE": 399.74, "PBEsol": 399.75}, "shifts": [{"from": "free HNEtMe's N bonded to H and 2 C", "eV": {"r²SCAN": 0.23, "RPBE": 0.1, "PBEsol": 0.3}, "initial-state_part_in_r²SCAN_eV": 3.28, "final-state_part_in_r²SCAN_eV": -3.05}], "in_r²SCAN": {"bader_charge_without_and_with_the_hole_e": [-1.09, -1.18], "species'_gain_of_bader_electrons_with_the_hole": 0.48, "correction_for_the_hole's_images_already_included_eV": -0.04}}, {"line": "C 1s", "atom": "C2", "which_is": "C in HNEtMe, bonded to 3 H and N", "atoms_like_it_with_itself": 1, "bond_lengths_ang": {"H": [1.09, 1.09, 1.1], "N": [1.47]}, "height_over_the_clean_face's_outermost_heavy_atom_ang": 3.0, "binding_energy_eV": {"r²SCAN": 285.58, "RPBE": 285.53, "PBEsol": 285.41}, "shifts": [{"from": "free HNEtMe's C bonded to 3 H and N", "eV": {"r²SCAN": -0.6, "RPBE": -0.76, "PBEsol": -0.62}, "initial-state_part_in_r²SCAN_eV": 1.83, "final-state_part_in_r²SCAN_eV": -2.43}], "in_r²SCAN": {"bader_charge_without_and_with_the_hole_e": [0.28, -0.81], "species'_gain_of_bader_electrons_with_the_hole": 0.41, "correction_for_the_hole's_images_already_included_eV": -0.06}}, {"line": "C 1s", "atom": "C3", "which_is": "C in HNEtMe, bonded to 2 H, N and C", "atoms_like_it_with_itself": 1, "bond_lengths_ang": {"H": [1.1, 1.1], "N": [1.49], "C": [1.51]}, "height_over_the_clean_face's_outermost_heavy_atom_ang": 3.0, "binding_energy_eV": {"r²SCAN": 285.72, "RPBE": 285.68, "PBEsol": 285.59}, "shifts": [{"from": "free HNEtMe's C bonded to 2 H, N and C", "eV": {"r²SCAN": -0.46, "RPBE": -0.62, "PBEsol": -0.48}, "initial-state_part_in_r²SCAN_eV": 1.89, "final-state_part_in_r²SCAN_eV": -2.35}], "in_r²SCAN": {"bader_charge_without_and_with_the_hole_e": [0.33, -0.77], "species'_gain_of_bader_electrons_with_the_hole": 0.42, "correction_for_the_hole's_images_already_included_eV": -0.08}}, {"line": "C 1s", "atom": "C4", "which_is": "C in HNEtMe, bonded to 3 H and C", "atoms_like_it_with_itself": 1, "bond_lengths_ang": {"H": [1.09, 1.09, 1.1], "C": [1.51]}, "height_over_the_clean_face's_outermost_heavy_atom_ang": 3.2, "binding_energy_eV": {"r²SCAN": 284.65, "RPBE": 284.63, "PBEsol": 284.5}, "shifts": [{"from": "free HNEtMe's C bonded to 3 H and C", "eV": {"r²SCAN": -0.8, "RPBE": -0.96, "PBEsol": -0.83}, "initial-state_part_in_r²SCAN_eV": 1.54, "final-state_part_in_r²SCAN_eV": -2.34}], "in_r²SCAN": {"bader_charge_without_and_with_the_hole_e": [0.02, -1.12], "species'_gain_of_bader_electrons_with_the_hole": 0.36, "correction_for_the_hole's_images_already_included_eV": -0.1}}, {"line": "Rh 3d5/2", "atom": "Rh5", "which_is": "surface Rh bonded to 9 Rh, and to N of the species", "atoms_like_it_with_itself": 1, "bond_lengths_ang": {"Rh": "2.69 to 2.75", "species N": [2.16]}, "height_over_the_clean_face's_outermost_heavy_atom_ang": 0.1, "binding_energy_eV": {"r²SCAN": 307.15, "RPBE": 307.1, "PBEsol": 307.11}, "shifts": [{"from": "the substrate's own line", "eV": {"r²SCAN": -0.07, "RPBE": -0.12, "PBEsol": -0.11}, "initial-state_part_in_r²SCAN_eV": -0.23, "final-state_part_in_r²SCAN_eV": 0.16}], "in_r²SCAN": {"bader_charge_without_and_with_the_hole_e": [0.11, -0.02], "correction_for_the_hole's_images_already_included_eV": 0.0}}], "agreement_of_the_functionals": {"shifts_whose_sign_they_agree_on": 3, "shifts_whose_sign_they_disagree_on": 0, "other_shifts_within_0.1_eV_of_zero_in_one_or_more": 2, "their_mean_span": "0.14 eV, or 33% of the shifts' mean size"}, "clean_face's_top_atoms'_binding_energies_in_r²SCAN_eV": ["Rh bonded to 9 Rh, 0.0 Å deep: 306.79", "Rh bonded to 12 Rh, 2.2 Å deep: 307.41"], "structure": {"about": "In Å, with z along the outward normal. The atoms with lines are numbered, and the rest of the species and the slab's nearest atoms follow.", "cell_ang": [[10.714, 0.0, 0.0], [-5.357, 9.279, 0.0], [0.0, 0.0, 21.0]], "atoms": ["N1 0.00 0.00 0.00", "C2 -1.24 0.44 0.67", "C3 1.22 0.45 0.73", "C4 1.30 1.94 0.93", "Rh5 0.01 0.19 -2.15", "H 2.28 2.21 1.31", "H 0.54 2.32 1.62", "H 1.17 2.48 -0.03", "H 2.08 0.08 0.16", "H 1.23 -0.06 1.71", "H 0.01 -1.02 0.02", "H -1.39 1.50 0.49", "H -2.08 -0.11 0.24", "H -1.19 0.24 1.74", "Rh 1.35 2.52 -2.30", "Rh 2.70 0.18 -2.30", "Rh -2.69 0.18 -2.30", "Rh -1.34 2.52 -2.30", "Rh -1.34 -2.15 -2.31", "Rh 1.36 -2.16 -2.30", "Rh -1.31 0.95 -4.43", "Rh 0.01 -1.36 -4.43", "Rh 1.34 0.95 -4.43", "Rh 0.01 4.83 -2.30"]}, "run_times": ["the ground state of a slab in VASP, in PBEsol and then RPBE and then r²SCAN (77 atoms): 2,125 s on 16 vCPUs (AMD EPYC).", "a core hole of a slab in VASP, in PBEsol and then RPBE and then r²SCAN, 5 runs (77 atoms): 1,572 to 3,436 s each on 16 vCPUs (AMD EPYC, Intel Xeon)."]}